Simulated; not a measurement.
{"formula": "Mg4AgAu", "space_group": "C2/m", "property": "Mössbauer parameters", "of": {"nucleus": "197Au"}, "method": {"name": "r²SCAN", "program": "dft", "known_error": "Those of linear gold(I) were 11 to 38% too small, and those of square-planar gold(III) up to 1.9 mm/s off, most of all where the measured one is near zero."}, "notes": ["Spin–orbit coupling is left out, which can move the gradients at and beside Au. In our tests it moved some heavy elements' by next to nothing, and Bi's in Bi₂Se₃ by over half.", "Where the asymmetry is near 1, the signs and Vzz's axis say little.", "The line was fitted to shifts from −1.47 to +2.45 mm/s, so one outside that range may be further off."], "structure": {"cell": {"a": 10.298, "b": 3.474, "c": 6.728, "beta": 109}, "sites": [["Mg", "4i", 0.3456, 0, 0.1776], ["Mg", "4i", 0.3485, 0, 0.6693], ["Ag", "2a", 0, 0, 0], ["Au", "2c", 0, 0, 0.5]], "relaxed_in": "r²SCAN", "starting_structure": "a calculated one from the Alexandria database"}, "values": {"sites": {"Au": {"isomer_shift_mm_per_s": null, "quadrupole_splitting_mm_per_s": -0.7, "Vzz_1e21_V_per_m2": -5.84, "asymmetry": 0.9, "Vzz_axis": "at 60° to its shortest bond (to Mg)"}}}, "ground_state": {"method": "r²SCAN", "program": "dft", "energy_above_hull_meV_per_atom": 62, "magnetic_order": "none"}, "notes_on_the_results": {"notes": ["The parameters are for atoms at rest. Velocities are for the γ ray of 77.3 keV. The splitting has the sign of eQVzz, for the ground level's tabulated quadrupole moment Q of +547 mb (Stone, IAEA, INDC(NDS)-0833, 2021).", "At Au the isomer shift comes out as +4.39 mm/s.", "By Löwdin's projections in the DFT code, Au's d orbitals hold 9.83 electrons, and dxy + dx²−y² − (dxz + dyz)/2 − dz² is +0.01, with z along the axis of Vzz. These counts move charge from anions to cations, so they compare only between sites with like neighbours, and to about 0.03 electron. A positive imbalance makes Vzz more positive, but uneven p orbitals, which aren't counted, often outweigh it.", "The isomer shift is against a source in Pt, from the density at the nucleus by a straight line that is fitted to the measured shifts of 12 sites. It misses those by nearly a fifth of their range, so the shift isn't given as a value."]}, "run_times": {"this_property": ["r²SCAN single point with electric field gradients (6 atoms, 3,888 k-points): 60 s on 16 vCPUs (Intel Xeon).", "r²SCAN single point with electric field gradients on a coarser k-mesh as a check (6 atoms, 1,600 k-points): 68 s on 4 vCPUs (Intel Xeon).", "r²SCAN single point (6 atoms, 784 k-points): 34 s on 4 vCPUs (AMD EPYC).", "Together these used 23 vCPU-minutes."]}}